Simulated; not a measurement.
{"formula": "La6P3TeS2", "space_group": "C2/m", "property": "relaxed structure and formation energy", "method": {"name": "r²SCAN+rVV10", "program": "dft"}, "notes": ["A learned potential took the relaxation's first steps, and DFT finished it. No distortion of lower symmetry was looked for, except any that an order of spins or orbitals brings, so the crystal may be unstable against one.", "The values with spin–orbit coupling rest on a further run, with no atom moved. All the others leave it out.", "The hull is built from a list of measured and predicted phases of these elements, in the same method. Most of those were relaxed by a learned potential and then loosely by DFT, which in a few left the potential's cell as it was.", "The states at the Fermi level are averaged over about 0.1 eV.", "A label such as La1 counts that element's sites, in the structure's order.", "The formation energy is relative to double hcp La, black P (measured enthalpies usually start from red P or else from white P, which lies higher), trigonal Te and orthorhombic S₈.", "Our list of phases has no other structure of this formula, so none was compared."], "values": {"formation_energy_eV_per_atom": -2.075, "energy_above_hull_meV_per_atom": 29, "cohesive_energy_eV_per_atom": 5.8, "band_gap_eV": 0.0, "states_at_fermi_level_per_eV_per_atom": 0.39, "unenhanced_sommerfeld_coefficient_mJ_per_K2_per_mol_of_atoms": 0.91, "density_g_per_cm3": 5.55, "volume_Å3_per_atom": 27.87, "magnetic_order": "none", "formation_energy_with_spin_orbit_eV_per_atom": -2.075, "band_gap_with_spin_orbit_eV": 0.0, "states_at_fermi_level_with_spin_orbit_per_eV_per_atom": 0.39, "dimensions_of_bonding": 3, "is_polar": false, "nearest_neighbours_Å": {"La–P": 2.9, "La–S": 3.02, "La–Te": 3.17}, "neighbours": {"La1": "3 P (2 at 3.00 and 1 at 3.01 Å) and 3 S (1 at 3.02 and 2 at 3.05 Å) [LaP₃S₃ octahedron]", "La2": "3 P (1 at 2.92 and 2 at 3.02 Å), 2 S at 3.07 Å and 1 Te at 3.18 Å [LaP₃S₂Te octahedron, angles 87 to 94°]", "La3": "3 P (2 at 2.90 and 1 at 3.00 Å), 1 S at 3.08 Å, 2 Te at 3.17 Å and 1 La at 3.94 Å [LaP₃STe₂ octahedron, angles 85 to 95°]", "P1": "6 La (4 at 2.90 and 2 at 3.01 Å)", "P2": "6 La (1 at 2.92, 3 at 3.00 and 2 at 3.02 Å)", "Te": "6 La (4 at 3.17 and 2 at 3.18 Å)", "S": "6 La at 3.02 to 3.08 Å"}, "lowest_mixture_of_other_formulas": [{"formula": "La2PS", "space_group": "R-3m", "share_of_atoms": 0.667, "formation_energy_eV_per_atom": -2.199, "structure_is_by_analogy": true}, {"formula": "La2PTe", "space_group": "R-3m", "share_of_atoms": 0.333, "formation_energy_eV_per_atom": -1.913, "structure_is_from": "Alexandria"}], "energy_above_that_mixture_meV_per_atom": 29}, "structure": {"cell": {"a": 18.72, "b": 4.268, "c": 8.619, "beta": 103.73}, "sites": [["La", "4i", 0.1654, 0, 0.0867], ["La", "4i", 0.1746, 0, 0.5831], ["La", "4i", 0.4995, 0, 0.7712], ["P", "2a", 0, 0, 0], ["P", "4i", 0.3349, 0, 0.6686], ["Te", "2c", 0, 0, 0.5], ["S", "4i", 0.3314, 0, 0.1647]], "relaxed_in": "r²SCAN+rVV10", "before_relaxation": {"source": "a calculated one from the Alexandria database", "space_group": "C2/m", "cell": {"a": 18.757, "b": 4.277, "c": 8.626, "beta": 103.82}, "sites": [["La", "4i", 0.1653, 0, 0.0866], ["La", "4i", 0.1748, 0, 0.5831], ["La", "4i", 0.4995, 0, 0.7717], ["P", "2a", 0, 0, 0], ["P", "4i", 0.3349, 0, 0.6687], ["Te", "2c", 0, 0, 0.5], ["S", "4i", 0.3314, 0, 0.1648]]}}, "notes_on_the_results": {"notes": ["Through its 3 P and 3 S, La1 shares edges with 12 La, and corners with 6 La (La–P/S–La 177 to 180°). Through its 3 P, 1 Te and 2 S, La2 shares edges with 12 La, and corners with 6 La (La–P/S/Te–La 177 to 180°). Through its 3 P, 2 Te and 1 S, La3 shares edges with 12 La, and corners with 6 La (La–P/S/Te–La 178 to 180°).", "No lower state came from starting with parallel spins."], "on_the_method": {"known_error": "On compounds with a large volume per atom in our tests, it missed measured formation enthalpies by 0.06 eV per atom and volumes by 1.7% on average. Its competing phases and elements may have used any of our builds. Put on one zero, their energies agreed within 0.13 meV per atom in nine of ten, but about one magnetic run in fifty ended in another state."}}, "run_times": {"relaxation_and_ground_state": ["The learned potential PET-MAD, first guess at the structure, which DFT may not use (12 atoms): 16 s on 4 vCPUs (AMD EPYC).", "r²SCAN+rVV10 single point (12 atoms, 36 k-points, spin-polarised): 21 s on 4 vCPUs (AMD EPYC).", "r²SCAN+rVV10 single point, 4 runs (12 atoms): from 7 s (96 k-points, light settings) to 12 s (288 k-points) on 16 vCPUs (AMD EPYC), summing to 40 s.", "r²SCAN+rVV10 relaxation (12 atoms, 135 k-points, 4 steps): 15 s on 16 vCPUs (AMD EPYC).", "r²SCAN+rVV10 single point with band energies (12 atoms, 135 k-points, bands at 196 k-points): 22 s on 16 vCPUs (AMD EPYC).", "r²SCAN+rVV10 single point with density of states (12 atoms, 80 k-points, 640-point k-mesh for the density of states): 15 s on 16 vCPUs (AMD EPYC).", "r²SCAN+rVV10+SOC single point with density of states (12 atoms, 80 k-points, 640-point k-mesh for the density of states): 85 s on 16 vCPUs (AMD EPYC).", "Together these used 50 vCPU-minutes."]}}